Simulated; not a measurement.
{"formula": "Ba2RhAu3Sn4", "space_group": "P-4m2", "property": "Mössbauer parameters", "of": {"nucleus": "119Sn"}, "method": {"name": "r²SCAN", "program": "dft", "known_error": "In our tests its isomer shifts missed 27 measured ones by 0.12 mm/s on average, and its splittings were typically a quarter off, and too large for tin(II)."}, "notes": ["The parameters are for atoms at rest. Velocities are for the γ ray of 23.87 keV. The splitting has the sign of eQVzz, for the excited level's tabulated quadrupole moment Q of −132 mb (Stone, IAEA, INDC(NDS)-0833, 2021). A site's number counts its element's sites in the structure's order.", "The isomer shift is against CaSnO₃ or SnO₂, from the density at the nucleus by a straight line that is fitted to the measured shifts of 27 sites. How well it ranks similar crystals hasn't been tested.", "Spin–orbit coupling is left out, which can move the gradients at and beside Au and Sn. In our tests it moved some heavy elements' by next to nothing, and Bi's in Bi₂Se₃ by over half."], "values": {"sites": {"Sn1": {"isomer_shift_mm_per_s": 2.2, "quadrupole_splitting_mm_per_s": 1.2, "Vzz_1e21_V_per_m2": -14.5, "asymmetry": 0, "Vzz_axis": "along c"}, "Sn2": {"isomer_shift_mm_per_s": 2.22, "quadrupole_splitting_mm_per_s": 1.16, "Vzz_1e21_V_per_m2": -14.0, "asymmetry": 0, "Vzz_axis": "along c"}, "Sn3": {"isomer_shift_mm_per_s": 1.8, "quadrupole_splitting_mm_per_s": 0.36, "Vzz_1e21_V_per_m2": -4.34, "asymmetry": 0.06, "Vzz_axis": "at right angles to c"}}, "mean_isomer_shift_mm_per_s": 2.01}, "structure": {"cell": {"a": 4.795, "c": 11.149}, "sites": [["Ba", "2g", 0, 0.5, 0.2435], ["Rh", "1a", 0, 0, 0], ["Au", "1b", 0.5, 0.5, 0], ["Au", "2g", 0, 0.5, 0.6366], ["Sn", "1c", 0.5, 0.5, 0.5], ["Sn", "1d", 0, 0, 0.5], ["Sn", "2g", 0, 0.5, 0.8864]], "relaxed_in": "r²SCAN", "starting_structure": "a calculated one from the Alexandria database"}, "ground_state": {"method": "r²SCAN", "program": "dft", "energy_above_hull_meV_per_atom": 39, "magnetic_order": "none"}, "notes_on_the_results": {"notes": ["By Löwdin's projections, Sn1's valence shell holds 1.54 s and 2.76 p electrons, of which the p orbital along the axis of Vzz holds 1.06 electrons, and the two across it 0.85 each on average; Sn2's valence shell holds 1.54 s and 2.77 p electrons, of which the p orbital along the axis of Vzz holds 1.06 electrons, and the two across it 0.85 each on average; Sn3's valence shell holds 1.43 s and 2.88 p electrons, of which the p orbital along the axis of Vzz holds 0.92 electrons, and the two across it 0.98 each on average. These counts move charge from anions to cations, so they compare only between sites with like neighbours, and to about 0.03 electron. In our tests such counts followed large changes of a gradient, but not always those of about 10%. In a few test crystals an s electron was worth about +3.6 mm/s of shift, and a p electron −0.4."]}, "run_times": {"this_property": ["r²SCAN single point with electric field gradients, 2 runs (10 atoms): 17 s (726 k-points) and 28 s (1,440 k-points) on 16 vCPUs (AMD EPYC).", "r²SCAN single point (10 atoms, 384 k-points): 53 s on 4 vCPUs (AMD EPYC).", "Together these used 16 vCPU-minutes."]}}